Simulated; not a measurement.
{"material": "amorphous Ho₂Si₂O₇ on Si", "family": "amorphous insulators on silicon, germanium and other cubic channels", "design": {"channel": "Si", "host": "Si", "guest": "Ho", "share": 0.5, "nitrogen": 0}, "what": "band alignment of amorphous Ho₂Si₂O₇ and Si(001), as the mean of 10 stacks", "method": "A stack is periodic, with two abrupt interfaces on Si(001), and has no native oxide, interlayer, hydrogen or fixed charge. The insulator has just enough extra anions to take the electrons of the faces' cut bonds. The insulator was melted and quenched between the faces by the learned potential PET-MAD, with every mass set to 25 u, under restraints that keep the channel whole, its back bonds free of anions, the anions apart and the film unpolarised. Then r²SCAN relaxed it for up to about eight steps at one k-point, with the channel's inner planes held, and lined up the two sides by the potentials at their atoms. The insulator's edges are medians over 6 cells of the glass alone, which PET-MAD quenched and r²SCAN relaxed. They are from PBE0 with 1/ε∞ of exact exchange, in one snapshot of PET-MAD's zero-point and 300 K vibrations. The channel's edges are HSE06's at r²SCAN's lattice, with the valence edge raised as spin–orbit coupling raises r²SCAN's. The code is our DFT code, but for the channel's lattice and spin–orbit shift and the glass's ε∞, which are VASP's. The optical permittivity is from r²SCAN in VASP.", "check_against_measurements": {"summary": "This method failed its check, against internal photoemission from one group on 12 channels and photoemission from seven groups on silicon. Between channels, a change in the insulator's conduction edge over the channel's valence edge was 0.68 eV off (root mean square), where 0.5 was allowed and predicting no change gives 0.70. A change of insulator was 0.69 eV off for electrons, against 0.64, and 0.87 for holes, against 0.92. Without silica, both were about twice as far off as predicting no change. Against internal photoemission, the conduction edges of insulators other than silica lay 0.5 eV too low on silicon, on average, and 0.5 eV too high on germanium. Barriers for holes were 0.7 eV too high on average, and Al₂O₃'s and HfO₂'s on silicon 0.9 to 2.3 eV too high. Nine of the alloy channels weren't compared, SiGe among them. The channel's gap, which the barrier for electrons subtracts, is unchecked, as are the density, the permittivity and the bonds.", "properties": {}}, "known_limit": "Where our DFT code holds a lanthanide's 4f shell in the core, it uses pslibrary's PAW files with an added f projector. That projector was set by agreement with VASP, so a repeat in VASP isn't wholly independent.", "caveats": ["The potential feels no long-range field, and it sets where the ions near the interface end up, and so the interface's dipole. Melting eight pairs again in r²SCAN moved their mean barriers by up to 0.7 eV, and the standard errors leave that out.", "A stack has a gap if r²SCAN gives it over 0.3 eV at its one k-point. The others are averaged in, and the mean is unsound if they are the majority.", "The learned potential treated Ho as Y. DFT has Ho with its 4f shell in the core, so the edges leave out any 4f levels.", "By our own rule, a cell is partly crystallised if its cations' strongest Bragg peak is over half a perfect crystal's. Glassy ones have 0.15 to 0.4 of it, and some lie between.", "The hybrid's gaps of these glasses can miss those of real films by about 2 eV either way. Silica's is 9.9 eV against a measured 8.9 (Afanas'ev and Stesmans, 2000)."], "against_photoemission": "This very pair wasn't compared. In the check's Si₀.₆Hf₀.₄O₂ on Si, the insulator's conduction edge over the channel's valence edge is 0.28 eV above one group's measured value, and the barrier for holes is 1.22 eV above one group's measured value. In the check's SiO₂ on Si, the insulator's conduction edge over the channel's valence edge is 0.11 eV below the median of 3 series of measurements (whose values span 0.2 eV), and the barrier for holes is 1.13 eV above the median of 5 series of measurements (whose values span 0.5 eV). This design may miss by another amount.", "percent_of_stacks_with_a_gap": 100.0, "channel_gap_ev": 1.117, "values": {"electron_barrier_ev": 2.072, "hole_barrier_ev": 4.111, "insulator_gap_ev": 7.3, "density_g_cm3": 5.443, "optical_permittivity": 2.936}, "standard_errors_of_sampling": {"electron_barrier_ev": 0.155, "hole_barrier_ev": 0.155, "insulator_gap_ev": 0.051, "density_g_cm3": 0.018, "optical_permittivity": 0.013}, "standard_deviation_between_stacks_ev": 0.478, "with_the_glass_edges_from": {"r2scan": {"electron_barrier_ev": 1.23, "hole_barrier_ev": 2.589}, "hse06": {"electron_barrier_ev": 1.557, "hole_barrier_ev": 3.309}, "dielectric_dependent_pbe0_at_rest": {"electron_barrier_ev": 2.2, "hole_barrier_ev": 4.28}}, "partly_crystallised_but_counted_with_the_rest": {"stacks": "0 of 10", "cells_of_the_glass": "0 of 6"}, "definitions": "The barrier for holes is the channel's valence edge less the insulator's, and that for electrons is the insulator's conduction edge less the channel's. By our own rule, the glass's valence edge passes over one filled level for every 20 anions, which in oxides usually puts it 0.2 to 0.7 eV under the highest, and with nitrogen can put it further. Its conduction edge passes over up to as many empty levels that are spread over fewer than ten atoms.", "run_times": ["r²SCAN and HSE06 on the channel's crystal in our DFT code (8 atoms): 26 s on 16 vCPUs (Intel Xeon).", "melt, quench and vibrations of the glass with PET-MAD, 6 runs (110 atoms): 1,459 to 1,512 s each on 4 vCPUs (AMD EPYC).", "r²SCAN relaxation of the glass in our DFT code, 6 runs (110 atoms): 157 to 407 s each on 16 vCPUs (AMD EPYC, Intel Xeon).", "levels of the glass in our DFT code, once with HSE06 and twice with dielectric-dependent PBE0, 6 runs (110 atoms): 217 to 561 s each on 16 vCPUs (AMD EPYC, Intel Xeon).", "melt and quench of the insulator on the channel with PET-MAD, 10 runs (225 atoms): 557 to 1,465 s each on 16 vCPUs (AMD EPYC, Intel Xeon).", "r²SCAN relaxation of the stack in our DFT code, 10 runs (225 atoms): 136 to 339 s each on 16 vCPUs (AMD EPYC, Intel Xeon)."]}